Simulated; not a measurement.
{"formula": "FeSnF6", "space_group": "P-1", "property": "electronic permittivity and Born charges", "method": {"name": "HSE06 perturbation theory, with the ions held, on the structure from r²SCAN+U (U = 2.5 eV on Fe), in its magnetic order", "program": "dft", "known_error": "In our tests of HSE06 on 15 magnetic insulators, beside four in which it gave no value or didn't finish, the electronic permittivity was typically 6% from the measured one, and no crystal's mean error was much over 10%, except in two compounds of Eu, whose values were 20 and 51% too high."}, "notes": ["The indices and the reflectance, at normal incidence, hold well below the gap and above the vibrations, and the polarisability is by Clausius and Mossotti's relation. A single permittivity is a mean over directions, and the single index and the reflectance follow from the mean electronic permittivity. The principal indices are listed lowest first, and the birefringence is their spread.", "Tensors have x along a and y in the plane of a and b, and a Born tensor is that of the atom at its site's listed position, with a row for each direction of the field. An element's sites are numbered in the structure's order.", "The structure's stability wasn't tested in HSE06.", "The values leave out spin–orbit coupling.", "The remaining notes are on the crystal's structure and ground state.", "In our tests on five chlorides and bromides, the gap in r²SCAN with a U was up to 1.5 eV too narrow. We have tested no fluoride, whose gap may be several eV too narrow.", "r²SCAN+U can choose the wrong magnetic order, or give one to a crystal that really has none.", "With a U, an order of the d orbitals can distort a crystal far more than it really does."], "values": {"electronic_permittivity": 2.19, "refractive_index": 1.48, "principal_refractive_indices": [1.474, 1.476, 1.488], "birefringence": 0.014, "reflectance_below_the_gap": 0.037, "electronic_polarisability_Å3_per_formula_unit": 7.45, "electronic_permittivity_tensor": [[2.18, 0, 0], [0, 2.18, 0.01], [0, 0.01, 2.21]], "born_charges_e": [{"site": "Fe", "mean": 2.39, "tensor": [[2.38, 0.22, 0.08], [-0.25, 2.27, -0.07], [0.06, -0.08, 2.52]]}, {"site": "Sn", "mean": 3.88, "tensor": [[3.89, -0.27, 0.01], [0.24, 3.85, -0.02], [0.01, -0.02, 3.92]]}, {"site": "F1", "mean": -1.04, "tensor": [[-1.22, -0.24, 0.45], [-0.24, -0.85, 0.23], [0.43, 0.24, -1.06]]}, {"site": "F2", "mean": -1.07, "tensor": [[-1.18, 0.29, -0.46], [0.28, -0.93, 0.3], [-0.44, 0.29, -1.09]]}, {"site": "F3", "mean": -1.03, "tensor": [[-0.73, -0.02, -0.03], [-0.03, -1.29, -0.49], [-0.02, -0.47, -1.07]]}]}, "structure": {"cell": {"a": 5.111, "b": 5.171, "c": 5.579, "alpha": 63.43, "beta": 63.11, "gamma": 60.94}, "sites": [["Fe", "1a", 0, 0, 0], ["Sn", "1h", 0.5, 0.5, 0.5], ["F", "2i", 0.1246, 0.3868, 0.7454], ["F", "2i", 0.2512, 0.8671, 0.2605], ["F", "2i", 0.3928, 0.7468, 0.7382]], "relaxed_in": "r²SCAN+U (U = 2.5 eV on Fe)", "starting_structure": "a calculated one from the Materials Project"}, "ground_state": {"method": "r²SCAN+U", "program": "dft", "energy_above_hull_meV_per_atom": 0, "magnetic_order": "antiferromagnetic"}, "notes_on_the_results": {"notes": ["The remaining notes are on the crystal's structure and ground state.", "The crystal's relaxation began in space group R-3 with 8 atoms in the primitive cell, and didn't keep that symmetry."]}, "run_times": {"this_property": ["HSE06 single point (16 atoms, 24 k-points, spin-polarised): 9.2 min on 16 vCPUs (AMD EPYC).", "HSE06 DFPT permittivity and Born charges with their ground state (16 atoms, 24 k-points, spin-polarised): 23 min on 32 vCPUs (Intel Xeon).", "Together these used 15 vCPU-hours."]}}